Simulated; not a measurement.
{"material": "amorphous Ga₃₉Sn₃₆Zn₂₅ oxide", "family": "amorphous oxide semiconductors", "design": {"base": "Ga", "second": "Zn", "second_percent": 25, "third": "Sn", "third_percent": 36, "fourth": null, "fourth_percent": 0}, "nominal_atomic_percent": {"Ga": 15.26, "O": 60.86, "Sn": 14.09, "Zn": 9.78}, "method": "One cell of this glass, which learned potentials quenched from the melt and DFT then relaxed. One cell's values scatter about the glass's. Springs kept the hot anions from pairing. So fast a quench leaves more disorder than a real glass has, and the composition may really crystallise or unmix. VASP then calculated the cells in r²SCAN+rVV10 at one k-point, without spin. A cell counts as relaxed if no force is over 0.15 eV/Å. A learned potential proposes how the ions follow a strain or a field, and directions in which it slides are pinned. That can leave one cell's modulus a fifth too high. The moduli are Voigt's averages, an upper bound. Neighbours are counted within 1.32 times the cation's usual distance to its three nearest anions, and their means are over the cations. The mean bond length averages each kind of bond's median. The formation energy is from the elements' crystals and molecules, whose runs had their own cutoff and k-meshes, with no correction. The electrons' responses are plain r²SCAN's. ε∞ is from our DFT code, by perturbation theory on a 3×3×3 mesh, with the cells as VASP had relaxed them. The ions' part of κ is VASP's, with Born charges from a finite field at one k-point. The spectrum is VASP's, of independent electrons on a 3×3×3 mesh, with the empty bands raised by HSE06's shift. Tauc's line is fitted where α is 30,000 to 200,000 per cm, and no gap is given where it ends well below the cells' lowest transitions. The index is at 633 nm, from our DFT code's ε∞, with that spectrum's dispersion.", "check_against_measurements": {"summary": "Against measurements on dense films and bulk glasses of oxides and oxynitrides, this method's mean error, and its root-mean-square error in a change, were: density 1% low and 5% (45 cases); Young's modulus 18% low and 21% (29 cases); index 1% high and 3% (34 cases); dielectric constant κ 3% low and 37% (76 cases); Tauc gap 13% low and 23% (31 cases, and 1 with no value). Over amorphous materials of all sorts, they were 1% high and 2% for 50 bond lengths, and 1% high and 13% for 53 coordination numbers. No formation energy or thermal conductivity was compared. Those cases had ε∞ from VASP's finite field at one k-point, so the index and κ with our DFT code's ε∞ haven't been compared with measurements.", "properties": {"density": {"bar": "met", "least_change_taken_as_resolved": "12%"}, "Young's modulus": {"bar": "missed, with an error in a change of 21% (23% among films), against a bar of 11% and 64% for predicting no change", "least_change_taken_as_resolved": "26%"}, "refractive index": {"bar": "missed, with an error in a change of 4.1% among films, against a bar of 3.5% and 19% for predicting no change", "least_change_taken_as_resolved": "7%"}, "dielectric constant κ": {"bar": "missed, with an error in a change of 37% (45% among films), against a bar of 15% and 90% for predicting no change", "least_change_taken_as_resolved": "57%"}, "mean bond length": {"bar": "missed, with an error in a change of 2.7% among films, against a bar of 2% and 22% for predicting no change", "least_change_taken_as_resolved": "4%"}, "mean coordination number": {"bar": "missed, with an error in a change of 13% (15% among films), against a bar of 10% and 69% for predicting no change", "least_change_taken_as_resolved": "17%"}}}, "atoms_in_the_cell": {"Ga": 16, "O": 62, "Sn": 14, "Zn": 10}, "density_g_per_cm3": 5.868, "youngs_modulus_gpa": 110.351, "mean_coordination": 4.975, "mean_bond_length_angstrom": 1.988, "formation_energy_ev_per_atom": -1.819, "static_dielectric_constant": 14.713, "refractive_index": 2.036, "bulk_modulus_gpa": 102.894, "shear_modulus_gpa": 41.76, "electronic_dielectric_constant": 3.979, "hse06_gap_between_levels_at_gamma_ev": 2.535, "failures": [], "structure_from_the_learned_potential": {"cubic_cell_side_angstrom": 10.793, "positions_angstrom": {"Ga": [[2.546, 5.422, 7.669], [5.299, 6.314, 6.52], [10.447, 9.313, 6.674], [6.018, 1.521, 9.357], [2.771, 8.961, 7.051], [4.707, 2.591, 1.466], [5.798, 5.013, 3.463], [6.416, 8.108, 3.964], [9.032, 3.598, 7.859], [10.237, 6.59, 8.34], [3.356, 2.555, 8.173], [2.141, 6.937, 1.695], [3.521, 0.806, 5.607], [5.3, 6.442, 0.672], [4.459, 9.199, 9.85], [10.432, 9.574, 1.113]], "O": [[4.099, 10.174, 6.598], [7.534, 4.437, 4.122], [1.051, 5.101, 1.213], [5.079, 0.954, 2.276], [10.627, 1.603, 5.327], [4.285, 5.571, 7.794], [6.802, 0.145, 6.027], [5.71, 8.087, 10.763], [1.331, 10.059, 6.763], [2.917, 8.687, 8.867], [2.69, 2.22, 6.458], [2.856, 7.627, 5.731], [2.477, 0.181, 4.238], [10.381, 5.109, 4.628], [1.9, 0.776, 1.944], [7.953, 2.527, 1.31], [5.251, 6.861, 3.249], [5.167, 2.467, 7.986], [10.765, 2.917, 7.713], [7.922, 1.479, 4.097], [5.713, 7.999, 5.692], [9.226, 9.906, 5.41], [7.401, 9.547, 3.351], [6.291, 5.57, 9.971], [10.625, 7.925, 5.22], [7.808, 1.166, 9.251], [2.147, 4.761, 5.906], [7.949, 2.83, 6.604], [1.773, 6.093, 3.407], [10.365, 2.64, 2.686], [4.863, 9.672, 3.786], [8.802, 6.858, 9.752], [4.978, 1.798, 4.968], [2.782, 8.472, 2.525], [9.019, 4.995, 1.39], [1.153, 6.608, 7.41], [5.801, 2.812, 10.737], [6.299, 5.231, 1.651], [0.875, 7.673, 0.482], [5.456, 10.563, 8.993], [10.383, 8.457, 8.339], [8.101, 7.227, 4.316], [5.244, 7.97, 8.206], [2.343, 1.16, 8.836], [0.188, 5.541, 9.656], [7.688, 8.856, 8.055], [3.494, 6.126, 0.688], [5.16, 4.769, 5.308], [9.614, 8.019, 1.876], [0.227, 2.131, 10.585], [1.8, 3.018, 3.93], [9.719, 0.233, 7.609], [8.731, 3.593, 9.669], [9.507, 5.306, 7.152], [3.596, 10.348, 0.342], [9.011, 10.448, 0.236], [10.505, 10.275, 2.885], [4.521, 3.768, 2.872], [7.086, 6.024, 7.033], [2.426, 4.019, 8.924], [3.14, 2.64, 0.454], [0.758, 10.206, 10.579]], "Sn": [[10.101, 6.358, 0.529], [9.08, 1.652, 10.736], [8.45, 5.623, 5.448], [6.231, 0.436, 3.948], [3.492, 10.36, 2.407], [0.609, 4.342, 2.985], [2.004, 0.969, 10.768], [1.184, 6.477, 5.325], [9.321, 8.799, 3.754], [7.4, 4.249, 0.296], [8.724, 1.003, 5.942], [6.953, 7.177, 8.971], [0.756, 1.16, 3.571], [5.963, 9.547, 7.17]], "Zn": [[2.711, 4.479, 0.104], [3.546, 3.659, 4.631], [8.496, 3.047, 3.107], [0.491, 3.677, 9.472], [0.763, 0.979, 7.658], [5.958, 3.057, 6.237], [8.729, 10.075, 9.088], [1.175, 8.646, 9.548], [3.78, 7.909, 4.11], [0.915, 3.198, 5.961]]}}, "structure_relaxed_by_dft": {"cubic_cell_side_angstrom": 10.777, "positions_angstrom": {"Ga": [[2.526, 5.43, 7.682], [5.274, 6.322, 6.538], [10.427, 9.309, 6.665], [6.017, 1.512, 9.33], [2.771, 8.93, 7.044], [4.698, 2.596, 1.464], [5.776, 5.001, 3.465], [6.402, 8.111, 3.925], [9.023, 3.593, 7.845], [10.209, 6.592, 8.332], [3.357, 2.586, 8.161], [2.137, 6.938, 1.696], [3.524, 0.81, 5.61], [5.314, 6.447, 0.726], [4.458, 9.19, 9.849], [10.448, 9.521, 1.105]], "O": [[4.1, 10.148, 6.586], [7.511, 4.419, 4.13], [1.05, 5.104, 1.206], [5.079, 0.956, 2.269], [10.608, 1.6, 5.315], [4.278, 5.513, 7.798], [6.797, 0.136, 6.007], [5.73, 8.078, 10.737], [1.337, 10.044, 6.755], [2.926, 8.649, 8.867], [2.696, 2.247, 6.435], [2.864, 7.595, 5.723], [2.481, 0.189, 4.231], [10.347, 5.093, 4.614], [1.893, 0.776, 1.934], [7.932, 2.5, 1.31], [5.241, 6.861, 3.175], [5.171, 2.466, 7.959], [10.756, 2.908, 7.707], [7.924, 1.48, 4.086], [5.696, 7.983, 5.654], [9.209, 9.898, 5.39], [7.405, 9.548, 3.315], [6.286, 5.554, 9.971], [10.6, 7.906, 5.218], [7.812, 1.154, 9.237], [2.125, 4.759, 5.914], [7.932, 2.83, 6.591], [1.754, 6.093, 3.403], [10.347, 2.624, 2.657], [4.871, 9.653, 3.769], [8.782, 6.861, 9.754], [4.986, 1.8, 4.959], [2.768, 8.477, 2.529], [9.016, 4.964, 1.394], [1.149, 6.639, 7.407], [5.789, 2.803, 10.711], [6.31, 5.189, 1.662], [0.848, 7.708, 0.502], [5.458, 10.531, 8.968], [10.342, 8.465, 8.343], [8.079, 7.219, 4.317], [5.234, 7.916, 8.155], [2.371, 1.157, 8.814], [0.196, 5.557, 9.652], [7.674, 8.826, 8.035], [3.498, 6.138, 0.688], [5.132, 4.786, 5.298], [9.57, 7.977, 1.883], [0.229, 2.119, 10.569], [1.786, 3.02, 3.915], [9.705, 0.236, 7.595], [8.744, 3.59, 9.662], [9.505, 5.303, 7.139], [3.598, 10.333, 0.348], [9.005, 10.4, 0.247], [10.513, 10.236, 2.877], [4.483, 3.767, 2.872], [7.079, 6.01, 7.025], [2.394, 4.022, 8.931], [3.125, 2.644, 0.454], [0.761, 10.207, 10.538]], "Sn": [[10.073, 6.351, 0.538], [9.075, 1.62, 10.735], [8.428, 5.613, 5.443], [6.234, 0.445, 3.93], [3.486, 10.356, 2.411], [0.59, 4.335, 2.971], [2.007, 0.976, 10.743], [1.176, 6.465, 5.32], [9.307, 8.781, 3.746], [7.393, 4.221, 0.29], [8.707, 1.006, 5.935], [6.934, 7.157, 8.97], [0.756, 1.156, 3.563], [5.961, 9.52, 7.147]], "Zn": [[2.721, 4.489, 0.099], [3.526, 3.648, 4.652], [8.486, 3.055, 3.097], [0.463, 3.682, 9.484], [0.766, 0.979, 7.668], [5.952, 3.082, 6.225], [8.736, 10.029, 9.078], [1.176, 8.64, 9.518], [3.782, 7.899, 4.106], [0.897, 3.198, 5.953]]}}, "run_times": ["r²SCAN response to a field in our DFT code, 4 runs (97 to 102 atoms): 25 to 33 s each on one H100."]}